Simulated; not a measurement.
{"formula": "Cs4HTeCl", "space_group": "I4mm", "property": "relaxed structure and formation energy", "method": {"name": "r²SCAN+rVV10", "program": "dft"}, "notes": ["A learned potential took the relaxation's first steps, and DFT finished it. No distortion of lower symmetry was looked for, except any that an order of spins or orbitals brings, so the crystal may be unstable against one.", "The values with spin–orbit coupling rest on a further run, with no atom moved. All the others leave it out.", "The hull is built from a list of measured and predicted phases of these elements, in the same method. Most of those were relaxed by a learned potential and then loosely by DFT, which in a few left the potential's cell as it was.", "A label such as Cs1 counts that element's sites, in the structure's order.", "The formation energy is relative to bcc Cs, H₂ molecules, trigonal Te and Cl₂ molecules.", "Our list of phases has no other structure of this formula, so none was compared.", "The gap in r²SCAN+rVV10 is typically 20 to 30% too narrow, by our tests.", "With spin–orbit coupling a gap in r²SCAN+rVV10 is usually too narrow, so it needn't be nearer the real one than the gap without."], "structure": {"cell": {"a": 5.567, "c": 19.334}, "sites": [["Cs", "2a", 0, 0, 0], ["Cs", "2a", 0, 0, 0.3556], ["Cs", "4b", 0, 0.5, 0.1785], ["H", "2a", 0, 0, 0.2071], ["Te", "2a", 0, 0, 0.5445], ["Cl", "2a", 0, 0, 0.8134]], "relaxed_in": "r²SCAN+rVV10", "before_relaxation": {"source": "a calculated one from the Alexandria database", "space_group": "I4mm", "cell": {"a": 5.711, "c": 19.767}, "sites": [["Cs", "2a", 0, 0, 0], ["Cs", "2a", 0, 0, 0.3594], ["Cs", "4b", 0, 0.5, 0.1785], ["H", "2a", 0, 0, 0.2108], ["Te", "2a", 0, 0, 0.5472], ["Cl", "2a", 0, 0, 0.8187]]}}, "values": {"formation_energy_eV_per_atom": -1.235, "energy_above_hull_meV_per_atom": 83, "cohesive_energy_eV_per_atom": 2.56, "band_gap_eV": 2.26, "gap_is_direct": false, "least_direct_gap_eV": 2.28, "density_g_per_cm3": 3.86, "volume_Å3_per_atom": 42.8, "magnetic_order": "none", "formation_energy_with_spin_orbit_eV_per_atom": -1.234, "band_gap_with_spin_orbit_eV": 2.07, "least_direct_gap_with_spin_orbit_eV": 2.07, "dimensions_of_bonding": 3, "is_polar": true, "nearest_neighbours_Å": {"Cs–H": 2.84, "Cs–Cl": 3.61, "Cs–Te": 3.65}, "neighbours": {"Cs1": "1 Cl at 3.61 Å and 4 Te at 4.03 Å [CsClTe₄ square pyramid]", "Cs2": "1 H at 2.87 Å, 1 Te at 3.65 Å and 4 Cl at 4.02 Å [CsHTeCl₄ octahedron, uneven bonds, angles 78 to 102°]", "Cs3": "2 H at 2.84 Å (158° apart), 2 Te at 3.80 Å and 2 Cl at 3.81 Å [CsH₂Te₂Cl₂ octahedron, angles 82 to 98°]", "H": "5 Cs (4 at 2.84 and 1 at 2.87 Å)", "Te": "9 Cs (1 at 3.65, 4 at 3.80 and 4 at 4.03 Å)", "Cl": "9 Cs (1 at 3.61, 4 at 3.81 and 4 at 4.02 Å)"}, "shortest_distances_of_other_pairs_Å": {"Cs–Cs": 3.94}, "lowest_mixture_of_other_formulas": [{"formula": "Cs3HTe", "space_group": "P6_3/mmc", "share_of_atoms": 0.714, "formation_energy_eV_per_atom": -0.909, "structure_is_from": "Alexandria"}, {"formula": "CsCl", "space_group": "Pm-3m", "share_of_atoms": 0.286, "formation_energy_eV_per_atom": -2.341, "structure_is_from": "the Materials Project"}], "energy_above_that_mixture_meV_per_atom": 83}, "notes_on_the_results": {"notes": ["No moments survive from a start with parallel spins.", "The band gap is indirect, from the zone-boundary point k = (0.5, 0.5, 0) to Γ. The least direct gap lies at Γ. Here k is in the reciprocal axes of the conventional cell."], "on_the_method": {"known_error": "On compounds with a large volume per atom in our tests, it missed measured formation enthalpies by 0.06 eV per atom and volumes by 1.7% on average. Its competing phases and elements may have used any of our builds. Put on one zero, their energies agreed within 0.13 meV per atom in nine of ten, but about one magnetic run in fifty ended in another state."}}, "run_times": {"relaxation_and_ground_state": ["The learned potential PET-MAD, first guess at the structure, which DFT may not use (7 atoms): 18 s on 4 vCPUs (Intel Xeon).", "r²SCAN+rVV10 single point, 2 runs (7 atoms): 9 s (32 k-points, spin-polarised) and 10 s (25 k-points) on 4 vCPUs (Intel Xeon).", "r²SCAN+rVV10 relaxation (7 atoms, 32 k-points, 7 steps): 15 s on 4 vCPUs (Intel Xeon).", "r²SCAN+rVV10 relaxation (7 atoms, 147 k-points, 2 steps): 5 s on 16 vCPUs (Intel Xeon).", "r²SCAN+rVV10 single point with band energies, 3 runs (7 atoms, 32 k-points): from 12 s (bands at 10 k-points) to 25 s (bands at 49 k-points) on 4 vCPUs (Intel Xeon), summing to 52 s.", "r²SCAN+rVV10+SOC single point with band energies (7 atoms, 25 k-points, bands at 7 k-points): 12 s on 4 vCPUs (Intel Xeon).", "r²SCAN+rVV10+SOC single point with band energies (7 atoms, 25 k-points, with a search for the band edges over many further k-points): 7 s on 16 vCPUs (Intel Xeon).", "Together these used 11 vCPU-minutes."]}}